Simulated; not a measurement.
{"series": "A free film of wurtzite (P6₃mc) ZnO with (0001) faces, 4 layers of cations thick, in a 2×2 cell, at its crystal's own lattice", "what_changes": "what cancels the polarisation's bound charge", "about": "These values are gathered from the members' own records, and the series may have further members that aren't given here. A pair of members is compared in the methods that have both. The methods disagree on it if two put it in opposite orders, each by more than any stated margin, and it's otherwise too close to tell if one is within that margin. Signs are counted likewise. A percentage is null where the mean size is within the margin. Agreement between methods doesn't show that they're right.", "quantities": [{"quantity": "the film's gap, in eV", "methods_and_checks": [{"for": ["1 × (O²⁻ added on the polarisation's positive face and O²⁻ taken off on its negative one)"], "about": "Single points, in VASP unless another code is named, on r²SCAN+rVV10 structures that the learned potential PET-MAD searched, at 0 K with static nuclei. One-shot HSE06 is HSE06's energy and levels on r²SCAN+rVV10's orbitals, without self-consistency. The crystals' ionisation energies in HSE06, one-shot or self-consistent, against 9 from photoemission on oxides and GaN: 7% off on average (our mark is 10%), and 3 are too large in size; the changes between them are 71% off (mark 50%), and 24 of 27 go the right way. This missed our marks. A search with twice the effort, from another seed, found a lower form, by over 0.02 J/m², in 3 of 34 films with an ending or moved ions that keep their phase. The largest gain was 0.09 J/m², or 8% of their mean surface energy. The records give the forms so found, but a film with no such start may have missed as much. One-shot gaps are wider than self-consistent ones by 10% in TiO2, 32% in CeO2, and within 5% of them in our other compounds that had both."}, {"for": ["2 × (F⁻ added on the polarisation's positive face and H⁺ added on its negative one)", "2 × (OH⁻ added on the polarisation's positive face and H⁺ added on its negative one)"], "about": "Single points, in VASP unless another code is named, on r²SCAN+rVV10 structures that the learned potential PET-MAD searched, at 0 K with static nuclei. One-shot HSE06 is HSE06's energy and levels on r²SCAN+rVV10's orbitals, without self-consistency. The crystals' ionisation energies in HSE06, one-shot or self-consistent, against 9 from photoemission on oxides and GaN: 7% off on average (our mark is 10%), and 3 are too large in size; the changes between them are 71% off (mark 50%), and 24 of 27 go the right way. This missed our marks. A search with twice the effort, from another seed, found a lower form, by over 0.02 J/m², in 3 of 34 films with an ending or moved ions that keep their phase. The largest gain was 0.09 J/m², or 8% of their mean surface energy. The records give the forms so found, but a film with no such start may have missed as much. With hydrogen on the faces, the levels depend on which of several nearly tied arrangements is lowest. In 33 of our first 94 watered films with several forms, those within 0.1 eV of each other differed by over 0.5 eV in the vacuum's step, and by up to 1.9 eV, or 30% of an ionisation energy. One-shot gaps are wider than self-consistent ones by 10% in TiO2, 32% in CeO2, and within 5% of them in our other compounds that had both."}], "members": [{"member": "1 × (O²⁻ added on the polarisation's positive face and O²⁻ taken off on its negative one)", "note": "Its polar shift is only rough, and can be off by up to 40% of the crystal's. It's taken from its middle cations' bonded anions alone, as the film is too thin or too rearranged for their whole cages.", "r²SCAN+rVV10": 0.43, "one-shot HSE06": 1.58, "HSE06": 1.43}, {"member": "2 × (F⁻ added on the polarisation's positive face and H⁺ added on its negative one)", "r²SCAN+rVV10": 1.62, "one-shot HSE06": 2.97}, {"member": "2 × (OH⁻ added on the polarisation's positive face and H⁺ added on its negative one)", "r²SCAN+rVV10": 1.56, "one-shot HSE06": 2.91}], "agreement": {"margin": 0.05, "all methods": {"on_each_member's_sign": {"agree": 3, "disagree": 0}, "on_each_pair's_order": {"agree": 3, "disagree": 0}}, "one-shot HSE06 against r²SCAN+rVV10": {"on_each_member's_sign": {"agree": 3, "disagree": 0}, "on_each_pair's_order": {"agree": 3, "disagree": 0}, "mean_difference": 1.28, "mean_absolute_difference_as_percent_of_the_mean_size": 106.6, "mean_absolute_difference_in_changes_between_members_as_percent_of_their_mean_size": 16.8}}}, {"quantity": "the crystal's ionisation energy through the film's faces, as their mean, in eV", "methods_and_checks": [{"for": ["1 × (O²⁻ added on the polarisation's positive face and O²⁻ taken off on its negative one)"], "about": "Single points, in VASP unless another code is named, on r²SCAN+rVV10 structures that the learned potential PET-MAD searched, at 0 K with static nuclei. One-shot HSE06 is HSE06's energy and levels on r²SCAN+rVV10's orbitals, without self-consistency. The crystals' ionisation energies in HSE06, one-shot or self-consistent, against 9 from photoemission on oxides and GaN: 7% off on average (our mark is 10%), and 3 are too large in size; the changes between them are 71% off (mark 50%), and 24 of 27 go the right way. This missed our marks. A search with twice the effort, from another seed, found a lower form, by over 0.02 J/m², in 3 of 34 films with an ending or moved ions that keep their phase. The largest gain was 0.09 J/m², or 8% of their mean surface energy. The records give the forms so found, but a film with no such start may have missed as much. One-shot gaps are wider than self-consistent ones by 10% in TiO2, 32% in CeO2, and within 5% of them in our other compounds that had both."}, {"for": ["2 × (F⁻ added on the polarisation's positive face and H⁺ added on its negative one)", "2 × (OH⁻ added on the polarisation's positive face and H⁺ added on its negative one)"], "about": "Single points, in VASP unless another code is named, on r²SCAN+rVV10 structures that the learned potential PET-MAD searched, at 0 K with static nuclei. One-shot HSE06 is HSE06's energy and levels on r²SCAN+rVV10's orbitals, without self-consistency. The crystals' ionisation energies in HSE06, one-shot or self-consistent, against 9 from photoemission on oxides and GaN: 7% off on average (our mark is 10%), and 3 are too large in size; the changes between them are 71% off (mark 50%), and 24 of 27 go the right way. This missed our marks. A search with twice the effort, from another seed, found a lower form, by over 0.02 J/m², in 3 of 34 films with an ending or moved ions that keep their phase. The largest gain was 0.09 J/m², or 8% of their mean surface energy. The records give the forms so found, but a film with no such start may have missed as much. With hydrogen on the faces, the levels depend on which of several nearly tied arrangements is lowest. In 33 of our first 94 watered films with several forms, those within 0.1 eV of each other differed by over 0.5 eV in the vacuum's step, and by up to 1.9 eV, or 30% of an ionisation energy. One-shot gaps are wider than self-consistent ones by 10% in TiO2, 32% in CeO2, and within 5% of them in our other compounds that had both."}], "members": [{"member": "1 × (O²⁻ added on the polarisation's positive face and O²⁻ taken off on its negative one)", "note": "Its polar shift is only rough, and can be off by up to 40% of the crystal's. It's taken from its middle cations' bonded anions alone, as the film is too thin or too rearranged for their whole cages.", "r²SCAN+rVV10": 6.76, "one-shot HSE06": 7.82, "HSE06": 7.59}, {"member": "2 × (F⁻ added on the polarisation's positive face and H⁺ added on its negative one)", "r²SCAN+rVV10": 5.89, "one-shot HSE06": 6.95}, {"member": "2 × (OH⁻ added on the polarisation's positive face and H⁺ added on its negative one)", "r²SCAN+rVV10": 4.58, "one-shot HSE06": 5.64}], "agreement": {"margin": 0.05, "all methods": {"on_each_member's_sign": {"agree": 3, "disagree": 0}, "on_each_pair's_order": {"agree": 3, "disagree": 0}}, "one-shot HSE06 against r²SCAN+rVV10": {"on_each_member's_sign": {"agree": 3, "disagree": 0}, "on_each_pair's_order": {"agree": 3, "disagree": 0}, "mean_difference": 1.06, "mean_absolute_difference_as_percent_of_the_mean_size": 18.5, "mean_absolute_difference_in_changes_between_members_as_percent_of_their_mean_size": 0.0}}}, {"quantity": "the mean surface stress, in N/m", "methods_and_checks": ["Single points, in VASP unless another code is named, on r²SCAN+rVV10 structures that the learned potential PET-MAD searched, at 0 K with static nuclei. One-shot HSE06 is HSE06's energy and levels on r²SCAN+rVV10's orbitals, without self-consistency. It hasn't been checked against measurements. A search with twice the effort, from another seed, found a lower form, by over 0.02 J/m², in 3 of 34 films with an ending or moved ions that keep their phase. The largest gain was 0.09 J/m², or 8% of their mean surface energy. The records give the forms so found, but a film with no such start may have missed as much."], "members": [{"member": "1 × (O²⁻ added on the polarisation's positive face and O²⁻ taken off on its negative one)", "note": "Its polar shift is only rough, and can be off by up to 40% of the crystal's. It's taken from its middle cations' bonded anions alone, as the film is too thin or too rearranged for their whole cages.", "r²SCAN+rVV10": 0.21}, {"member": "2 × (F⁻ added on the polarisation's positive face and H⁺ added on its negative one)", "r²SCAN+rVV10": 0.86}, {"member": "2 × (OH⁻ added on the polarisation's positive face and H⁺ added on its negative one)", "r²SCAN+rVV10": 0.89}]}, {"quantity": "the vacuum's level beside the polarisation's negative face, over that beside its positive one, in eV", "methods_and_checks": [{"for": ["1 × (O²⁻ added on the polarisation's positive face and O²⁻ taken off on its negative one)"], "about": "Single points, in VASP unless another code is named, on r²SCAN+rVV10 structures that the learned potential PET-MAD searched, at 0 K with static nuclei. One-shot HSE06 is HSE06's energy and levels on r²SCAN+rVV10's orbitals, without self-consistency. It hasn't been checked against measurements. A search with twice the effort, from another seed, found a lower form, by over 0.02 J/m², in 3 of 34 films with an ending or moved ions that keep their phase. The largest gain was 0.09 J/m², or 8% of their mean surface energy. The records give the forms so found, but a film with no such start may have missed as much."}, {"for": ["2 × (F⁻ added on the polarisation's positive face and H⁺ added on its negative one)", "2 × (OH⁻ added on the polarisation's positive face and H⁺ added on its negative one)"], "about": "Single points, in VASP unless another code is named, on r²SCAN+rVV10 structures that the learned potential PET-MAD searched, at 0 K with static nuclei. One-shot HSE06 is HSE06's energy and levels on r²SCAN+rVV10's orbitals, without self-consistency. It hasn't been checked against measurements. A search with twice the effort, from another seed, found a lower form, by over 0.02 J/m², in 3 of 34 films with an ending or moved ions that keep their phase. The largest gain was 0.09 J/m², or 8% of their mean surface energy. The records give the forms so found, but a film with no such start may have missed as much. With hydrogen on the faces, the levels depend on which of several nearly tied arrangements is lowest. In 33 of our first 94 watered films with several forms, those within 0.1 eV of each other differed by over 0.5 eV in the vacuum's step, and by up to 1.9 eV, or 30% of an ionisation energy."}], "members": [{"member": "1 × (O²⁻ added on the polarisation's positive face and O²⁻ taken off on its negative one)", "note": "Its polar shift is only rough, and can be off by up to 40% of the crystal's. It's taken from its middle cations' bonded anions alone, as the film is too thin or too rearranged for their whole cages.", "r²SCAN+rVV10": 0.04, "r²SCAN": 0.04, "PBEsol": 0.12, "LDA": 0.14}, {"member": "2 × (F⁻ added on the polarisation's positive face and H⁺ added on its negative one)", "r²SCAN+rVV10": -1.87, "r²SCAN": -1.87, "PBEsol": -1.94, "LDA": -2.0}, {"member": "2 × (OH⁻ added on the polarisation's positive face and H⁺ added on its negative one)", "r²SCAN+rVV10": 0.74, "r²SCAN": 0.74, "PBEsol": 0.63, "LDA": 0.66}], "agreement": {"margin": 0.05, "all methods": {"on_each_member's_sign": {"agree": 2, "disagree": 0, "too_close_to_tell": 1}, "on_each_pair's_order": {"agree": 3, "disagree": 0}}, "r²SCAN against r²SCAN+rVV10": {"on_each_member's_sign": {"agree": 2, "disagree": 0, "too_close_to_tell": 1}, "on_each_pair's_order": {"agree": 3, "disagree": 0}, "mean_difference": 0.0, "mean_absolute_difference_as_percent_of_the_mean_size": 0.0, "mean_absolute_difference_in_changes_between_members_as_percent_of_their_mean_size": 0.0}, "PBEsol against r²SCAN+rVV10": {"on_each_member's_sign": {"agree": 2, "disagree": 0, "too_close_to_tell": 1}, "on_each_pair's_order": {"agree": 3, "disagree": 0}, "mean_difference": -0.0333, "mean_absolute_difference_as_percent_of_the_mean_size": 9.8, "mean_absolute_difference_in_changes_between_members_as_percent_of_their_mean_size": 7.3}, "LDA against r²SCAN+rVV10": {"on_each_member's_sign": {"agree": 2, "disagree": 0, "too_close_to_tell": 1}, "on_each_pair's_order": {"agree": 3, "disagree": 0}, "mean_difference": -0.0367, "mean_absolute_difference_as_percent_of_the_mean_size": 11.7, "mean_absolute_difference_in_changes_between_members_as_percent_of_their_mean_size": 8.8}}}, {"quantity": "the polar shift in the film's middle, as a percentage of the crystal's", "methods_and_checks": [{"for": ["1 × (O²⁻ added on the polarisation's positive face and O²⁻ taken off on its negative one)"], "about": "Single points, in VASP unless another code is named, on r²SCAN+rVV10 structures that the learned potential PET-MAD searched, at 0 K with static nuclei. One-shot HSE06 is HSE06's energy and levels on r²SCAN+rVV10's orbitals, without self-consistency. It hasn't been checked against measurements. A search with twice the effort, from another seed, found a lower form, by over 0.02 J/m², in 3 of 34 films with an ending or moved ions that keep their phase. The largest gain was 0.09 J/m², or 8% of their mean surface energy. The records give the forms so found, but a film with no such start may have missed as much."}, {"for": ["2 × (F⁻ added on the polarisation's positive face and H⁺ added on its negative one)", "2 × (OH⁻ added on the polarisation's positive face and H⁺ added on its negative one)"], "about": "Single points, in VASP unless another code is named, on r²SCAN+rVV10 structures that the learned potential PET-MAD searched, at 0 K with static nuclei. One-shot HSE06 is HSE06's energy and levels on r²SCAN+rVV10's orbitals, without self-consistency. It hasn't been checked against measurements. A search with twice the effort, from another seed, found a lower form, by over 0.02 J/m², in 3 of 34 films with an ending or moved ions that keep their phase. The largest gain was 0.09 J/m², or 8% of their mean surface energy. The records give the forms so found, but a film with no such start may have missed as much. With hydrogen on the faces, the levels depend on which of several nearly tied arrangements is lowest. In 33 of our first 94 watered films with several forms, those within 0.1 eV of each other differed by over 0.5 eV in the vacuum's step, and by up to 1.9 eV, or 30% of an ionisation energy."}], "members": [{"member": "1 × (O²⁻ added on the polarisation's positive face and O²⁻ taken off on its negative one)", "note": "Its polar shift is only rough, and can be off by up to 40% of the crystal's. It's taken from its middle cations' bonded anions alone, as the film is too thin or too rearranged for their whole cages."}, {"member": "2 × (F⁻ added on the polarisation's positive face and H⁺ added on its negative one)", "r²SCAN+rVV10": 103.0}, {"member": "2 × (OH⁻ added on the polarisation's positive face and H⁺ added on its negative one)", "r²SCAN+rVV10": 103.0}]}]}